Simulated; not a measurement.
{"formula": "Ba8Bi4O17", "space_group": "Cm", "property": "Bader charges", "method": {"name": "r²SCAN, with Bader's analysis of the density", "program": "our DFT code", "known_error": "In our tests on over 100 crystals, our DFT code's and VASP's mean charges of an element differed by 0.01 e in the median, and by about 0.3 e at most, in perchlorates, where our DFT code's match a calculation with all the electrons."}, "notes": ["Sites are numbered by element in the order of the structure's list, and are given only where an element's atoms differ by 0.05 e or more.", "A Bader charge is not an oxidation state: in a salt it's usually smaller, and in an alloy it also counts how the atoms share the space.", "Our own script averages the atoms' charges, and gives any maximum of the density on a bond between two like atoms of a non-metal or metalloid to those atoms.", "The values leave out spin–orbit coupling.", "The remaining notes are on the crystal's structure and ground state.", "The gap in r²SCAN is typically 20 to 30% too narrow, by our tests."], "caution": "The crystal's structure or ground state is in some doubt; see the notes after the results.", "structure": {"cell": {"a": 19.806, "b": 8.801, "c": 6.284, "beta": 107.24}, "sites": [["Ba", "2a", 0, 0, 0], ["Ba", "2a", 0.3643, 0, 0.3025], ["Ba", "4b", 0.0204, 0.2381, 0.5123], ["Ba", "4b", 0.1906, 0.2364, 0.1719], ["Ba", "4b", 0.3287, 0.2563, 0.7841], ["Bi", "2a", 0.1789, 0, 0.654], ["Bi", "2a", 0.514, 0, 0.0137], ["Bi", "2a", 0.6747, 0, 0.6546], ["Bi", "2a", 0.8414, 0, 0.3322], ["O", "2a", 0.1116, 0, 0.3262], ["O", "2a", 0.0905, 0, 0.7783], ["O", "2a", 0.2663, 0, 0.5264], ["O", "2a", 0.25, 0, 0.9778], ["O", "2a", 0.459, 0, 0.6762], ["O", "2a", 0.5703, 0, 0.3655], ["O", "2a", 0.6081, 0, 0.94], ["O", "2a", 0.7398, 0, 0.4316], ["O", "2a", 0.7791, 0, 0.984], ["O", "2a", 0.8899, 0, 0.6787], ["O", "2a", 0.9431, 0, 0.3054], ["O", "4b", 0.1758, 0.2428, 0.6555], ["O", "4b", 0.331, 0.2674, 0.3358], ["O", "4b", 0.4658, 0.1976, 0.0674]], "relaxed_in": "r²SCAN", "starting_structure": "a calculated one from the Materials Project"}, "values": {"mean_charges_e": {"Ba": 1.58, "Bi": 2.34, "O": -1.29}, "charges_of_unlike_sites_e": {"Ba1": 1.55, "Ba2": 1.55, "Ba3": 1.58, "Ba4": 1.6, "Ba5": 1.58, "Bi1": 2.51, "Bi2": 2.35, "Bi3": 1.97, "Bi4": 2.54, "O1": -1.31, "O2": -1.32, "O3": -1.3, "O4": -1.31, "O5": -1.29, "O6": -1.27, "O7": -1.23, "O8": -1.3, "O9": -1.29, "O10": -1.32, "O11": -1.3, "O12": -1.32, "O13": -1.28, "O14": -1.27}, "mean_basin_volumes_Å3": {"Ba": 24.7, "Bi": 14.5, "O": 15.7}}, "ground_state": {"method": "r²SCAN", "program": "our DFT code", "energy_above_hull_meV_per_atom": 10, "magnetic_order": "none"}, "notes_on_the_results": {"notes": ["The remaining notes are on the crystal's structure and ground state.", "The crystal's relaxation moved far from the starting structure."]}, "run_times": {"this_property": ["Our DFT code, r²SCAN single point with Bader charges (29 atoms, 75 k-points): 29 s on 16 vCPUs (AMD EPYC)."]}}